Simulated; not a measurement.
{"formula": "KCoF3", "space_group": "Pm-3m", "property": "the elastic constants, and the bulk, shear and Young's moduli", "method": {"name": "small strains, starting from the crystal as relaxed in r²SCAN+U (U = 2.3 eV on Co)", "program": "our DFT code", "run_in": "r²SCAN+U", "as_run": ["Our DFT code strained the relaxed crystal, in r²SCAN+U."], "in_general": "The cell is strained slightly along each independent direction, its atoms are relaxed, and the elastic constants are read from the stresses, in the ground state's own method and magnetic order. The moduli are Hill's means for a dense polycrystal at 0 K. They say how a perfect crystal gives at first, and nothing of when it yields or breaks. Our DFT code, VASP or ABINIT gives the forces and stresses, and our own scripts fit the constants to them. Outside our DFT code they also relax the atoms, and they correct VASP's stress for its cutoff."}, "notes": ["Our DFT code strained the relaxed crystal, in r²SCAN+U."], "structure": {"cell": {"a": 4.064}, "sites": [["K", "1a", 0, 0, 0], ["Co", "1b", 0.5, 0.5, 0.5], ["F", "3c", 0, 0.5, 0.5]], "relaxed_in": "r²SCAN+U (U = 2.3 eV on Co)", "starting_structure": "a measured one from the Crystallography Open Database"}, "values": {"bulk_modulus_in_GPa": 82, "shear_modulus_in_GPa": 40, "Young's_modulus_in_GPa": 102}, "notes_on_the_results": {"notes": ["Elastic constants in GPa (atoms relaxed under strains of about 1%, averaged over magnetic domains): C₁₁ = 150, C₁₂ = 48.3, C₄₄ = 33.3.", "A polycrystal, by Hill's mean: bulk modulus 82.3 GPa, shear modulus 39.5 GPa, Young's modulus 102 GPa, Poisson's ratio 0.29."]}, "run_times": {"this_calculation": ["Our DFT code, r²SCAN+U relaxation in a fixed cell for the elastic constants, 5 runs (10 atoms, 5×5×5 k-mesh, spin-polarised, 1 step): 8 to 17 s each on 16 vCPUs (AMD EPYC), summing to 68 s."]}}